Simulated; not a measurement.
{"formula": "BaCu3", "space_group": "Pmmn", "property": "Bader charges", "method": {"name": "r²SCAN, with Bader's analysis of the density", "program": "our DFT code", "known_error": "In our tests on over 100 crystals, our DFT code's and VASP's mean charges of an element differed by 0.01 e in the median, and by about 0.3 e at most, in perchlorates, where our DFT code's match a calculation with all the electrons."}, "notes": ["A Bader charge is not an oxidation state: in a salt it's usually smaller, and in an alloy it also counts how the atoms share the space.", "Our own script averages the atoms' charges, and gives any maximum of the density on a bond between two like atoms of a non-metal or metalloid to those atoms.", "Electrons between the atoms, as in an electride, count as an atom's unless the density has a maximum there."], "values": {"mean_charges_e": {"Ba": 1.14, "Cu": -0.38}, "mean_basin_volumes_Å3": {"Ba": 29.9, "Cu": 18.4}}, "structure": {"origin_choice": 2, "cell": {"a": 4.211, "b": 6.861, "c": 5.894}, "sites": [["Ba", "2a", 0.25, 0.25, 0.1165], ["Cu", "2b", 0.25, 0.75, 0.3909], ["Cu", "4e", 0.25, 0.0655, 0.5908]], "relaxed_in": "r²SCAN", "starting_structure": "a calculated one from the Alexandria database"}, "ground_state": {"method": "r²SCAN", "program": "our DFT code", "energy_above_hull_meV_per_atom": 13, "magnetic_order": "none"}, "notes_on_the_results": {"notes": ["The remaining notes are on the crystal's structure and ground state.", "The crystal lies 13 meV per atom above another structure of this formula, one from Alexandria in space group R-3m."]}, "run_times": {"this_property": ["Our DFT code, r²SCAN single point with Bader charges (8 atoms, 480 k-points): 71 s on 4 vCPUs (Intel Xeon)."]}}